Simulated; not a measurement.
{"formula": "Ba2V4Te3O18", "space_group": "C2/c", "property": "band gap", "method": {"name": "HSE06, without phonons or spin–orbit coupling, but for the values that name the coupling", "program": "dft"}, "notes": ["HSE06's band edges were sought on its k-mesh, at points where the ground state's bands lie at or near their edges, and where its own levels pointed to a narrower gap. So a place that symmetry doesn't fix is usually taken from those bands, and is only rough.", "The change that spin–orbit coupling makes to the gap is from HSE06 made self-consistent with it.", "Coordinates of k are in the reciprocal axes of the conventional cell."], "values": {"band_gap_eV": 4.2, "gap_type": "indirect", "valence_top_at": "zone-boundary point k = (0.5, 0.5, 0)", "conduction_bottom_at": "near k = (0, 0.14, 0)", "least_direct_gap_eV": 4.25, "least_direct_gap_at": "zone-boundary point k = (0.5, 0.5, 0)", "band_gap_with_spin_orbit_eV": 4.18, "least_direct_gap_with_spin_orbit_eV": 4.23}, "structure": {"cell": {"a": 19.897, "b": 5.672, "c": 14.824, "beta": 99.09}, "sites": [["Ba", "8f", 0.1648, 0.0761, 0.2937], ["V", "8f", 0.0169, 0.1014, 0.101], ["V", "8f", 0.2264, 0.0269, 0.0881], ["Te", "4e", 0, 0.635, 0.25], ["Te", "8f", 0.1102, 0.3965, 0.9681], ["O", "8f", 0.0264, 0.1814, 0.9822], ["O", "8f", 0.0442, 0.1438, 0.6848], ["O", "8f", 0.054, 0.2205, 0.3764], ["O", "8f", 0.0793, 0.278, 0.1483], ["O", "8f", 0.0909, 0.3157, 0.843], ["O", "8f", 0.167, 0.1209, 0.9872], ["O", "8f", 0.1962, 0.1863, 0.6443], ["O", "8f", 0.1942, 0.4258, 0.4359], ["O", "8f", 0.2371, 0.252, 0.1593]], "relaxed_in": "r²SCAN", "starting_structure": "a measured one from the Crystallography Open Database"}, "ground_state": {"method": "r²SCAN", "program": "dft", "energy_above_hull_meV_per_atom": 0, "band_gap_eV": 3.2, "band_gap_with_spin_orbit_eV": 3.19, "magnetic_order": "none"}, "notes_on_the_results": {"on_the_method": {"known_error": "In our tests on 35 oxides of early transition metals to which it gave over 4 eV, HSE06's gap was always wider than the measured one, mostly an edge of absorption, by 1.0 eV on average."}}, "run_times": {"this_property": ["HSE06 single point with band energies, 2 runs (54 atoms): 47 s (9 k-points, bands at 2 k-points) and 52 s (10 k-points, bands at 5 k-points) on 32 vCPUs (AMD EPYC).", "HSE06+SOC single point with band energies (54 atoms, 9 k-points, bands at 2 k-points): 4.9 min on 32 vCPUs (AMD EPYC).", "Together these used 3.5 vCPU-hours."]}}